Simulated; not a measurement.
{"formula": "Ba4InIrO8", "space_group": "Cmmm", "property": "Bader charges", "method": {"name": "r²SCAN, with Bader's analysis of the density", "program": "our DFT code", "known_error": "In our tests on over 100 crystals, our DFT code's and VASP's mean charges of an element differed by 0.01 e in the median, and by about 0.3 e at most, in perchlorates, where our DFT code's match a calculation with all the electrons."}, "notes": ["Sites are numbered by element in the order of the structure's list, and are given only where an element's atoms differ by 0.05 e or more.", "A Bader charge is not an oxidation state: in a salt it's usually smaller, and in an alloy it also counts how the atoms share the space.", "Our own script averages the atoms' charges, and gives any maximum of the density on a bond between two like atoms of a non-metal or metalloid to those atoms.", "The values leave out spin–orbit coupling.", "The remaining notes are on the crystal's structure and ground state.", "The magnetic orders were compared without spin–orbit coupling, which is strong on Ir, and can change which is lowest.", "r²SCAN can choose the wrong magnetic order, or give one to a crystal that really has none."], "caution": "The crystal's structure or ground state is in some doubt; see the notes after the results.", "values": {"mean_charges_e": {"Ba": 1.55, "In": 1.93, "Ir": 1.99, "O": -1.27}, "charges_of_unlike_sites_e": {"O1": -1.39, "O2": -1.19, "O3": -1.24}, "mean_basin_volumes_Å3": {"Ba": 23.8, "In": 11.0, "Ir": 11.0, "O": 14.0}}, "structure": {"cell": {"a": 5.904, "b": 13.144, "c": 5.906}, "sites": [["Ba", "4i", 0, 0.3572, 0], ["Ba", "4j", 0, 0.1421, 0.5], ["In", "2a", 0, 0, 0], ["Ir", "2c", 0.5, 0, 0.5], ["O", "4i", 0, 0.1606, 0], ["O", "4j", 0, 0.3515, 0.5], ["O", "8o", 0.2582, 0, 0.2645]], "relaxed_in": "r²SCAN", "starting_structure": "a guess, made by putting other elements into another crystal's structure, and relaxing or resizing it with learned potentials"}, "ground_state": {"method": "r²SCAN", "program": "our DFT code", "energy_above_hull_meV_per_atom": 0, "magnetic_order": "antiferromagnetic"}, "notes_on_the_results": {"notes": ["The remaining notes are on the crystal's structure and ground state.", "Without a U, the gap in r²SCAN of a compound with moments on an open d shell can be several times too narrow.", "By the formula's charges, its Ir has four 5d electrons, and in an octahedron spin–orbit coupling usually leaves such an ion with no moment (J = 0). So the real crystal may well have no moments on Ir, and no order of them. In our tests K₂OsBr₆ and Ba₂YIrO₆ kept their moments even with the coupling, though both are really non-magnetic (Warzanowski et al., doi:10.1103/PhysRevB.108.125120, 2023; and Hammerath et al., arXiv:1707.06027, 2017)."]}, "run_times": {"this_property": ["Our DFT code, r²SCAN single point with Bader charges (28 atoms, 150 k-points, spin-polarised): 59 s on 16 vCPUs (AMD EPYC)."]}}